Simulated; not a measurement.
{"formula": "ErZnAsO", "space_group": "P4/nmm", "property": "Seebeck coefficient against doping and temperature", "of": {"carriers": "electrons"}, "method": {"name": "Boltzmann equation at a constant relaxation time, on HSE06's bands without spin–orbit coupling, as our own script fitted them to its levels and r²SCAN's", "program": "Our DFT code and BoltzTraP2 26.3.1", "known_error": "In our only tests with gaps over 1 eV in r²SCAN, on three oxides and TiCoSb, whose gaps reach 2.2 eV, it fell short of all 14 measured coefficients, typically by a third. Those tests were with spin–orbit coupling."}, "notes": ["BoltzTraP2 interpolated the bands from 658 k-points that symmetry leaves distinct, and misses further points near the edges by about 2 meV.", "Each mass is that of one parabolic band with as many electrons and the same conductivity or Seebeck coefficient.", "The values without an axis are for grains of all orientations side by side.", "While one sign of carrier conducts, the coefficient depends on how the relaxation time changes with energy, and not on its length. The second set of values has scattering in proportion to the density of states, which in doped crystals missed measurements by more, nearly always falling short, and sometimes had the wrong sign.", "Doping only moves the Fermi level in the static crystal's bands, which is crude at 10²¹ per cm³. Phonon drag and polarons are left out, and whether the crystal can be so doped or so heated isn't calculated.", "The remaining notes are on the crystal's structure and ground state.", "Er is calculated as trivalent, with its 4f electrons held in the core, so their moment and levels are left out. Its PAW file is pslibrary's, regenerated with an added f projector that was set by agreement with VASP.", "The gap in r²SCAN is typically 20 to 30% too narrow, by our tests."], "caution": "Some of these results are doubtful; see the notes after them.", "values": {"net_doping_per_cm3": [1e+18, 1e+19, 1e+20, 1e+21], "seebeck_coefficient_microvolt_per_K": {"300 K": [-383, -207, -134, -72], "600 K": [-603, -410, -251, -130], "900 K": [-716, -520, -332, -174]}, "seebeck_coefficient_with_scattering_by_density_of_states_microvolt_per_K": {"300 K": [-306, -125, 22, -30], "600 K": [-444, -249, -74, -30], "900 K": [-537, -340, -154, -58]}, "seebeck_coefficient_by_axis_microvolt_per_K": {"a": {"300 K": [-380, -203, -126, -76], "600 K": [-598, -406, -249, -136], "900 K": [-718, -522, -336, -181]}, "c": {"300 K": [-413, -246, -184, -56], "600 K": [-636, -441, -266, -97], "900 K": [-705, -508, -314, -131]}}, "conductivity_over_relaxation_time_1e18_per_ohm_m_s": {"300 K": [0.087, 0.81, 5.0, 29], "600 K": [0.046, 0.45, 3.9, 29], "900 K": [0.035, 0.35, 3.3, 29]}, "conductivity_over_relaxation_time_by_axis_1e18_per_ohm_m_s": {"a": {"300 K": [0.12, 1.1, 6.5, 35], "600 K": [0.06, 0.59, 4.9, 36], "900 K": [0.045, 0.45, 4.3, 37]}, "c": {"300 K": [0.025, 0.24, 2.1, 17], "600 K": [0.019, 0.19, 1.8, 14], "900 K": [0.015, 0.15, 1.5, 12]}}, "undoped_seebeck_coefficient_microvolt_per_K": {"900 K": 395}, "undoped_seebeck_coefficient_with_scattering_by_density_of_states_microvolt_per_K": {"900 K": -382}, "undoped_seebeck_coefficient_by_axis_microvolt_per_K": {"a": {"900 K": 460}, "c": {"900 K": -440}}, "undoped_conductivity_over_relaxation_time_1e18_per_ohm_m_s": {"900 K": 0.00035}, "undoped_conductivity_over_relaxation_time_by_axis_1e18_per_ohm_m_s": {"a": {"900 K": 0.00049}, "c": {"900 K": 7.6e-05}}, "undoped_carriers_of_each_sign_per_cm3": {"900 K": 3400000000000000.0}, "fermi_level_above_the_conduction_band_bottom_eV": {"300 K": [-0.04, 0.02, 0.12, 0.24], "600 K": [-0.2, -0.07, 0.05, 0.22], "900 K": [-0.39, -0.21, -0.02, 0.2]}, "conductivity_mass_in_electron_masses": {"300 K": [0.32, 0.35, 0.56, 0.97], "600 K": [0.61, 0.62, 0.73, 0.98], "900 K": [0.8, 0.81, 0.85, 0.97]}, "seebeck_mass_in_electron_masses": {"300 K": [0.42, 0.47, 1.1, 2.5], "600 K": [1.2, 1.2, 1.6, 2.5], "900 K": [1.9, 1.9, 2.0, 2.5]}, "highest_power_factor_over_relaxation_time_1e10_W_per_m_K2_s": {"300 K": 16, "600 K": 48, "900 K": 88}, "doping_at_that_power_factor_per_cm3": {"300 K": 6e+20, "600 K": 1e+21, "900 K": 1e+21}, "seebeck_coefficient_at_that_power_factor_microvolt_per_K": {"300 K": -92, "600 K": -130, "900 K": -174}, "with_a_coefficient_of_at_least_100_microvolt_per_K": {"highest_power_factor_over_relaxation_time_1e10_W_per_m_K2_s": {"300 K": 16}, "doping_at_that_power_factor_per_cm3": {"300 K": 5e+20}, "seebeck_coefficient_at_that_power_factor_microvolt_per_K": {"300 K": -100}}, "gap_of_these_bands_eV": 1.75}, "structure": {"origin_choice": 2, "cell": {"a": 3.901, "c": 8.821}, "sites": [["Er", "2c", 0.25, 0.25, 0.3799], ["Zn", "2a", 0.75, 0.25, 0], ["As", "2c", 0.25, 0.25, 0.817], ["O", "2b", 0.75, 0.25, 0.5]], "relaxed_in": "r²SCAN", "starting_structure": "a calculated one from the Materials Project"}, "ground_state": {"method": "r²SCAN", "program": "our DFT code", "energy_above_hull_meV_per_atom": 0, "magnetic_order_without_4f_moments": "none"}, "notes_on_the_results": {"notes": ["The bands are r²SCAN's, corrected by a fit to HSE06's own levels at 80 k-points. Near the edges the fit misses a point that is left out of it by about 9 meV, on average.", "The bands have a gap of 1.75 eV, against a gap of 1.56 eV in r²SCAN. The 4f electrons of Er are held in the core. That leaves out their moments, which would scatter the carriers, and their levels, which may lie in the gap and trap them.", "Within 0.3 eV of their bottom, the conduction bands have minima at Γ (one valley) and at a point near k = (0.44, 0.44, 0) (4 valleys, 0.14 eV higher). Here k is in the reciprocal axes of the conventional cell. Near the conduction band's bottom the fit misses one of HSE06's own levels by 26 meV, so a valley there may be only the fit's, and the electrons' masses and coefficients may be well off. Valleys with a barrier of under 15 meV between them count as one.", "These bands leave out spin–orbit coupling, which our DFT code can't give with the PAW files that we made to hold 4f in the core. It would change the coefficient wherever it splits or moves a band's edge. In VASP's r²SCAN, the bands have a gap of 1.45 eV with it, and a gap of 1.55 eV without.", "The undoped values hang on the gap, and the coefficient above all on the assumption that electrons and holes have the same relaxation time. At 900 K the two sets disagree even in its sign, so the bands alone don't settle it. At 900 K they hold only for a perfect crystal, since a real one's defects can outnumber so few carriers. At 900 K the coefficient can be tens of μV/K off, since the sums count no state over 18 kT from the Fermi level. At 300 and 600 K the gap is too wide for the sums to give them.", "The highest power factor is sought among the dopings of 10¹⁷ to 10²¹ per cm³ that give the coefficient the carriers' own sign, and leave the Fermi level within 0.5 eV of the gap. At 600 and 900 K it is still rising at one of those limits. At 300 K its coefficient is under 100 μV/K in size, so the carriers' own conduction of heat would leave a poor thermoelectric."]}, "run_times": {"this_property": ["Our DFT code, r²SCAN single point with band energies, 5 runs (8 atoms, 64 k-points): from 7 s (bands at 12 k-points) to 17 s (bands at 153 k-points) on 4 vCPUs (AMD EPYC), summing to 49 s.", "Our DFT code, r²SCAN single point with band energies, 2 runs (8 atoms, 64 k-points): 8 s (bands at 254 k-points) and 8 s (bands at 248 k-points) on 16 vCPUs (AMD EPYC).", "Gaussian-process model of a hybrid's correction to the bands, 4 runs: 2 s each on 4 vCPUs (Intel Xeon), summing to 8 s.", "Our DFT code, HSE06 single point with band energies, 3 runs (8 atoms, 75 k-points, light settings): from 2.1 min (bands at 20 k-points) to 4.2 min (bands at 28 k-points) on 16 vCPUs, summing to 8.7 min.", "BoltzTraP2, band interpolation and Boltzmann transport (8 atoms, 7 bands, 658 irreducible k-points): 18 s on 4 vCPUs (Intel Xeon).", "BoltzTraP2, band interpolation and search for valleys (8 atoms, 7 bands, 658 irreducible k-points): 19 s on 4 vCPUs (Intel Xeon).", "Together these used 2.5 vCPU-hours."]}}